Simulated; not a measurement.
{"material": "Ge/Al₀.₁₂₅Ga₀.₈₇₅P₀.₈₁₂₅Sb₀.₁₈₇₅ on Ge(110)", "family": "junctions between semiconductors of different families", "design": {"substrate": "Ge", "face": "110", "first": "Ge", "second": "Al0.125Ga0.875P0.8125Sb0.1875"}, "junction": "Ge/Al₀.₁₂₅Ga₀.₈₇₅P₀.₈₁₂₅Sb₀.₁₈₇₅ on Ge(110)", "substrate": "Ge", "face": "110", "method": "VASP. Each layer is strained to the substrate's lattice and relaxed in r²SCAN+rVV10. Its band edges are HSE06's, plus the shift that spin–orbit coupling gives the valence edge in r²SCAN. A superlattice of the two, relaxed in r²SCAN, lines them up. An alloy's conduction edge is the centre of its lowest unfolded valley. Its valence edge comes from the centre of its cell's three top levels, split again by the standard three-band formula, with its parents' calculated splitting under this strain and the cell's own strength of spin–orbit coupling.", "check_against_measurements": {"summary": "Against 14 measured junctions between families, the barrier for holes missed by 0.38 eV on average and by up to 0.75. Ten have germanium or its tin alloy as one side, six of them from one laboratory, and all ten steps came out too large in size. Only two join a III–V to a II–VI, and both came out about 0.2 eV too small. The other two, with silicon and copper chloride, came out 0.6 eV too small, and silicon-rich layers were left out of these rules after that was seen. Ten were measured on (001), where the offset depends on the interface's make-up, and all were calculated on (110). Barriers for electrons missed by 0.34 on average, their changes were no better than predicting none, and the gaps weren't scored.", "properties": {"barrier for holes": {"bar": "missed, with values 0.38 eV off on average against a bar of 0.34, though its error in a change is 0.17 where predicting no change has 0.49", "least_change_taken_as_resolved": "0.65 eV"}}, "failed": {"barrier for electrons": "an error in a change of 0.34 eV, against a bar of 0.17 and 0.33 for predicting no change"}}, "limits": "The atoms are at rest and the interfaces abrupt. Each layer is taken as coherent and uniform, whether or not it could be grown so. This method's gaps are mostly too small, by up to about 0.3 eV in cubic III–V compounds, 0.5 in cubic II–VI ones and 0.9 in ZnO, so it can close a narrow gap that is really open. Real interfaces between families mix and dope each other, which is left out. Against the centre of the top levels in cells of 256 atoms, in r²SCAN without spin–orbit coupling, an alloy's valence edge was mostly within 0.04 eV, but up to 0.12 too low in alloys of very unlike anions, whose highest, partly localised level lay up to 0.18 above it. The small cell also mixes the valleys, so the conduction edge can lie 0.3 eV above the cell's lowest level, and is then uncertain by about 0.1.", "definition": "A barrier is the step in energy that a carrier meets in passing from the first layer into the second, as the mean of the superlattice's two interfaces. For electrons it is the second layer's conduction edge less the first's, and for holes the first layer's valence edge less the second's.", "barriers_eV": {"HSE06": {"electrons": 0.288, "holes": 0.644}, "HSE06 with spin–orbit coupling": {"electrons": 0.288, "holes": 0.684}}, "alignment_as_calculated": "of type I, with both carriers in the first layer, though its smaller barrier is near enough to zero for the method's error to change the type", "first_layer": {"material": "Ge", "cell": "four atoms", "unstrained_a_by_Vegards_law_A": 5.65, "mean_strain_in_plane_percent": 0.0, "strain_along_growth_axis_percent": -0.0, "mean_tensile_stress_in_plane_GPa": -0.1, "mean_bond_lengths_A": {"Ge–Ge": 2.447}, "band_gap_eV": {"HSE06": 0.812, "HSE06 with spin–orbit coupling": 0.716}, "HSE06_valleys_above_conduction_edge_eV": {"L": [-0.0, -0.0, 0.0, 0.0], "Γ": [0.09], "Δ": [0.24, 0.24, 0.24], "X": [0.44, 0.44, 0.44]}, "r2SCAN_splitting_of_top_two_valence_bands_eV": 0.0, "structure_before_relaxing": {"cell_A": [[3.995, 0.0, 0.0], [0.0, 5.65, 0.0], [0.0, 0.0, 3.995]], "symbols": ["Ge", "Ge", "Ge", "Ge"], "positions_A": [[0.0, 0.0, 0.999], [0.0, 1.412, 2.996], [1.998, 2.825, 2.996], [1.998, 4.238, 0.999]]}, "structure_after_relaxing": {"cell_A": [[3.995, 0.0, 0.0], [0.0, 5.65, 0.0], [0.0, 0.0, 3.995]], "symbols": ["Ge", "Ge", "Ge", "Ge"], "positions_A": [[0.0, 0.0, 0.999], [0.0, 1.412, 2.996], [1.998, 2.825, 2.996], [1.998, 4.238, 0.999]]}}, "second_layer": {"material": "Al0.125Ga0.875P0.8125Sb0.1875", "cell": "one special quasirandom structure of 32 atoms", "unstrained_a_by_Vegards_law_A": 5.566, "mean_strain_in_plane_percent": 1.51, "strain_along_growth_axis_percent": -0.78, "mean_tensile_stress_in_plane_GPa": 2.7, "mean_bond_lengths_A": {"Al–P": 2.401, "Al–Sb": 2.585, "Ga–P": 2.395, "Ga–Sb": 2.583}, "band_gap_eV": {"HSE06": 1.744, "HSE06 with spin–orbit coupling": 1.688}, "HSE06_valleys_above_conduction_edge_eV": {"X": [0.1, 0.0, 0.03], "Δ": [0.05, 0.01, 0.05], "L": [0.02, 0.02, 0.26, 0.22], "Γ": [0.16]}, "splitting_of_top_two_valence_bands_from_its_parents_under_this_strain_eV": 0.125, "small_cells_own_highest_level_above_the_valence_edge_eV": 0.069, "structure_before_relaxing": {"cell_A": [[7.99, 0.0, 0.0], [0.0, 11.3, 0.0], [0.0, 0.0, 7.801]], "symbols": ["Al", "Sb", "Ga", "P", "Ga", "P", "Al", "P", "Ga", "Sb", "Ga", "P", "Ga", "P", "Ga", "P", "Ga", "P", "Ga", "P", "Ga", "P", "Ga", "Sb", "Ga", "P", "Ga", "P", "Ga", "P", "Ga", "P"], "positions_A": [[0.0, 0.0, 0.975], [0.0, 1.412, 2.925], [1.998, 2.825, 2.925], [1.998, 4.238, 0.975], [0.0, 0.0, 4.876], [0.0, 1.412, 6.826], [1.998, 2.825, 6.826], [1.998, 4.238, 4.876], [0.0, 5.65, 0.975], [0.0, 7.062, 2.925], [1.998, 8.475, 2.925], [1.998, 9.888, 0.975], [0.0, 5.65, 4.876], [0.0, 7.062, 6.826], [1.998, 8.475, 6.826], [1.998, 9.888, 4.876], [3.995, 0.0, 0.975], [3.995, 1.412, 2.925], [5.993, 2.825, 2.925], [5.993, 4.238, 0.975], [3.995, 0.0, 4.876], [3.995, 1.412, 6.826], [5.993, 2.825, 6.826], [5.993, 4.238, 4.876], [3.995, 5.65, 0.975], [3.995, 7.062, 2.925], [5.993, 8.475, 2.925], [5.993, 9.888, 0.975], [3.995, 5.65, 4.876], [3.995, 7.062, 6.826], [5.993, 8.475, 6.826], [5.993, 9.888, 4.876]]}, "structure_after_relaxing": {"cell_A": [[7.99, 0.0, 0.0], [0.0, 11.3, 0.0], [0.0, 0.0, 7.81]], "symbols": ["Al", "Sb", "Ga", "P", "Ga", "P", "Al", "P", "Ga", "Sb", "Ga", "P", "Ga", "P", "Ga", "P", "Ga", "P", "Ga", "P", "Ga", "P", "Ga", "Sb", "Ga", "P", "Ga", "P", "Ga", "P", "Ga", "P"], "positions_A": [[0.01, -0.16, 0.844], [0.018, 1.397, 2.908], [2.12, 2.931, 2.931], [2.043, 4.246, 0.936], [-0.006, -0.112, 5.002], [0.025, 1.375, 6.862], [2.031, 2.788, 6.845], [2.072, 4.251, 4.933], [0.0, 5.531, 0.864], [0.014, 7.104, 2.916], [2.115, 8.607, 2.911], [2.039, 9.898, 0.933], [0.156, 5.639, 5.019], [0.024, 7.092, 6.868], [2.025, 8.465, 6.859], [2.037, 9.896, 4.927], [3.969, -0.008, 0.949], [3.964, 1.391, 2.907], [5.852, 2.814, 2.786], [5.946, 4.234, 0.912], [3.993, 0.021, 4.912], [3.977, 1.387, 6.857], [5.973, 2.67, 6.939], [5.965, 4.255, 4.909], [3.989, 5.677, 0.942], [3.966, 7.119, 2.904], [5.861, 8.571, 2.936], [5.941, 9.888, 0.939], [3.885, 5.795, 4.898], [3.971, 7.107, 6.852], [5.96, 8.439, 6.835], [5.946, 9.894, 4.927]]}}, "superlattice_before_relaxing": {"cell_A": [[7.99, 0.0, 0.0], [0.0, 11.3, 0.0], [0.0, 0.0, 31.601]], "symbols": ["Ge", "Ge", "Ge", "Ge", "Ge", "Ge", "Ge", "Ge", "Ge", "Ge", "Ge", "Ge", "Ge", "Ge", "Ge", "Ge", "Ge", "Ge", "Ge", "Ge", "Ge", "Ge", "Ge", "Ge", "Ge", "Ge", "Ge", "Ge", "Ge", "Ge", "Ge", "Ge", "Ge", "Ge", "Ge", "Ge", "Ge", "Ge", "Ge", "Ge", "Ge", "Ge", "Ge", "Ge", "Ge", "Ge", "Ge", "Ge", "Ge", "Ge", "Ge", "Ge", "Ge", "Ge", "Ge", "Ge", "Ge", "Ge", "Ge", "Ge", "Ge", "Ge", "Ge", "Ge", "Al", "Sb", "Ga", "P", "Ga", "P", "Al", "P", "Ga", "Sb", "Ga", "P", "Ga", "P", "Ga", "P", "Ga", "P", "Ga", "P", "Ga", "P", "Ga", "Sb", "Ga", "P", "Ga", "P", "Ga", "P", "Ga", "P", "Al", "Sb", "Ga", "P", "Ga", "P", "Al", "P", "Ga", "Sb", "Ga", "P", "Ga", "P", "Ga", "P", "Ga", "P", "Ga", "P", "Ga", "P", "Ga", "Sb", "Ga", "P", "Ga", "P", "Ga", "P", "Ga", "P"], "positions_A": [[7.99, 0.0, 0.999], [7.99, 1.412, 2.996], [1.998, 2.825, 2.996], [1.998, 4.238, 0.999], [7.99, 0.0, 4.994], [7.99, 1.412, 6.992], [1.998, 2.825, 6.992], [1.998, 4.238, 4.994], [7.99, 0.0, 8.989], [7.99, 1.412, 10.987], [1.998, 2.825, 10.987], [1.998, 4.238, 8.989], [7.99, 0.0, 12.984], [7.99, 1.412, 14.982], [1.998, 2.825, 14.982], [1.998, 4.238, 12.984], [7.99, 5.65, 0.999], [7.99, 7.062, 2.996], [1.998, 8.475, 2.996], [1.998, 9.888, 0.999], [7.99, 5.65, 4.994], [7.99, 7.062, 6.992], [1.998, 8.475, 6.992], [1.998, 9.888, 4.994], [7.99, 5.65, 8.989], [7.99, 7.062, 10.987], [1.998, 8.475, 10.987], [1.998, 9.888, 8.989], [7.99, 5.65, 12.984], [7.99, 7.062, 14.982], [1.998, 8.475, 14.982], [1.998, 9.888, 12.984], [3.995, 0.0, 0.999], [3.995, 1.412, 2.996], [5.993, 2.825, 2.996], [5.993, 4.238, 0.999], [3.995, 0.0, 4.994], [3.995, 1.412, 6.992], [5.993, 2.825, 6.992], [5.993, 4.238, 4.994], [3.995, 0.0, 8.989], [3.995, 1.412, 10.987], [5.993, 2.825, 10.987], [5.993, 4.238, 8.989], [3.995, 0.0, 12.984], [3.995, 1.412, 14.982], [5.993, 2.825, 14.982], [5.993, 4.238, 12.984], [3.995, 5.65, 0.999], [3.995, 7.062, 2.996], [5.993, 8.475, 2.996], [5.993, 9.888, 0.999], [3.995, 5.65, 4.994], [3.995, 7.062, 6.992], [5.993, 8.475, 6.992], [5.993, 9.888, 4.994], [3.995, 5.65, 8.989], [3.995, 7.062, 10.987], [5.993, 8.475, 10.987], [5.993, 9.888, 8.989], [3.995, 5.65, 12.984], [3.995, 7.062, 14.982], [5.993, 8.475, 14.982], [5.993, 9.888, 12.984], [0.01, 11.14, 16.825], [0.018, 1.397, 18.889], [2.12, 2.931, 18.912], [2.043, 4.246, 16.916], [7.985, 11.188, 20.982], [0.025, 1.375, 22.842], [2.031, 2.788, 22.825], [2.072, 4.251, 20.913], [0.0, 5.531, 16.844], [0.014, 7.104, 18.897], [2.115, 8.607, 18.892], [2.039, 9.898, 16.914], [0.156, 5.639, 21.0], [0.024, 7.092, 22.849], [2.025, 8.465, 22.839], [2.037, 9.896, 20.908], [3.969, 11.292, 16.93], [3.964, 1.391, 18.888], [5.852, 2.814, 18.767], [5.946, 4.234, 16.892], [3.993, 0.021, 20.893], [3.977, 1.387, 22.838], [5.973, 2.67, 22.919], [5.965, 4.255, 20.89], [3.989, 5.677, 16.923], [3.966, 7.119, 18.885], [5.861, 8.571, 18.917], [5.941, 9.888, 16.92], [3.885, 5.795, 20.879], [3.971, 7.107, 22.832], [5.96, 8.439, 22.816], [5.946, 9.894, 20.907], [0.01, 11.14, 24.635], [0.018, 1.397, 26.699], [2.12, 2.931, 26.722], [2.043, 4.246, 24.726], [7.985, 11.188, 28.792], [0.025, 1.375, 30.652], [2.031, 2.788, 30.636], [2.072, 4.251, 28.723], [0.0, 5.531, 24.654], [0.014, 7.104, 26.707], [2.115, 8.607, 26.702], [2.039, 9.898, 24.724], [0.156, 5.639, 28.81], [0.024, 7.092, 30.659], [2.025, 8.465, 30.65], [2.037, 9.896, 28.718], [3.969, 11.292, 24.74], [3.964, 1.391, 26.698], [5.852, 2.814, 26.577], [5.946, 4.234, 24.703], [3.993, 0.021, 28.703], [3.977, 1.387, 30.648], [5.973, 2.67, 30.729], [5.965, 4.255, 28.7], [3.989, 5.677, 24.733], [3.966, 7.119, 26.695], [5.861, 8.571, 26.727], [5.941, 9.888, 24.73], [3.885, 5.795, 28.689], [3.971, 7.107, 30.643], [5.96, 8.439, 30.626], [5.946, 9.894, 28.718]]}, "superlattice_after_relaxing": {"cell_A": [[7.99, 0.0, 0.0], [0.0, 11.3, 0.0], [0.0, 0.0, 31.601]], "symbols": ["Ge", "Ge", "Ge", "Ge", "Ge", "Ge", "Ge", "Ge", "Ge", "Ge", "Ge", "Ge", "Ge", "Ge", "Ge", "Ge", "Ge", "Ge", "Ge", "Ge", "Ge", "Ge", "Ge", "Ge", "Ge", "Ge", "Ge", "Ge", "Ge", "Ge", "Ge", "Ge", "Ge", "Ge", "Ge", "Ge", "Ge", "Ge", "Ge", "Ge", "Ge", "Ge", "Ge", "Ge", "Ge", "Ge", "Ge", "Ge", "Ge", "Ge", "Ge", "Ge", "Ge", "Ge", "Ge", "Ge", "Ge", "Ge", "Ge", "Ge", "Ge", "Ge", "Ge", "Ge", "Al", "Sb", "Ga", "P", "Ga", "P", "Al", "P", "Ga", "Sb", "Ga", "P", "Ga", "P", "Ga", "P", "Ga", "P", "Ga", "P", "Ga", "P", "Ga", "Sb", "Ga", "P", "Ga", "P", "Ga", "P", "Ga", "P", "Al", "Sb", "Ga", "P", "Ga", "P", "Al", "P", "Ga", "Sb", "Ga", "P", "Ga", "P", "Ga", "P", "Ga", "P", "Ga", "P", "Ga", "P", "Ga", "Sb", "Ga", "P", "Ga", "P", "Ga", "P", "Ga", "P"], "positions_A": [[8.0, 0.039, 1.031], [7.988, 1.52, 2.984], [1.998, 2.937, 2.975], [1.989, 4.26, 0.91], [7.991, 0.085, 4.97], [7.989, 1.492, 6.972], [1.997, 2.909, 6.994], [1.998, 4.32, 4.992], [7.989, 0.081, 8.966], [7.988, 1.494, 10.954], [1.995, 2.909, 11.01], [1.997, 4.319, 9.0], [7.989, 0.119, 12.961], [7.982, 1.436, 15.015], [2.004, 2.864, 15.004], [1.988, 4.33, 13.019], [7.997, 5.708, 0.991], [7.985, 7.147, 2.977], [1.998, 8.553, 2.998], [1.989, 9.912, 0.976], [7.988, 5.732, 4.977], [7.989, 7.146, 6.972], [1.997, 8.56, 6.995], [1.998, 9.967, 4.993], [7.987, 5.732, 8.968], [7.989, 7.15, 10.956], [1.994, 8.563, 11.003], [1.997, 9.969, 8.997], [7.986, 5.761, 12.953], [7.984, 7.067, 15.013], [2.009, 8.491, 14.985], [1.984, 9.977, 13.013], [3.987, 0.013, 1.002], [3.997, 1.514, 2.96], [5.991, 2.941, 3.02], [6.004, 4.256, 0.966], [3.992, 0.088, 4.963], [3.992, 1.492, 6.974], [5.989, 2.904, 7.005], [5.989, 4.322, 5.02], [3.991, 0.084, 8.977], [3.991, 1.489, 10.981], [5.99, 2.905, 10.992], [5.988, 4.319, 8.997], [3.99, 0.085, 12.986], [3.998, 1.453, 15.006], [5.981, 2.873, 14.947], [5.997, 4.333, 12.982], [3.991, 5.683, 0.96], [4.001, 7.141, 2.951], [5.993, 8.571, 2.982], [6.004, 9.906, 0.932], [3.995, 5.735, 4.967], [3.992, 7.146, 6.971], [5.99, 8.56, 6.992], [5.99, 9.971, 4.988], [3.993, 5.737, 8.976], [3.991, 7.148, 10.979], [5.991, 8.563, 11.01], [5.989, 9.97, 8.999], [3.993, 5.736, 12.975], [3.997, 7.081, 15.011], [5.977, 8.507, 15.008], [6.001, 9.981, 13.023], [0.002, 11.062, 16.827], [0.023, 1.305, 18.902], [2.124, 2.834, 18.93], [2.043, 4.197, 16.972], [7.986, 11.113, 21.008], [0.027, 1.305, 22.864], [2.031, 2.712, 22.827], [2.07, 4.173, 20.92], [-0.003, 5.453, 16.849], [0.02, 7.03, 18.905], [2.119, 8.532, 18.898], [2.052, 9.848, 16.919], [0.16, 5.567, 21.012], [0.025, 7.014, 22.865], [2.025, 8.387, 22.84], [2.035, 9.822, 20.914], [3.981, 11.276, 16.936], [3.959, 1.3, 18.93], [5.847, 2.703, 18.74], [5.938, 4.187, 16.904], [3.995, -0.062, 20.922], [3.979, 1.316, 22.852], [5.976, 2.601, 22.905], [5.969, 4.175, 20.858], [3.988, 5.634, 16.967], [3.96, 7.043, 18.936], [5.857, 8.48, 18.945], [5.931, 9.84, 16.974], [3.885, 5.713, 20.908], [3.974, 7.03, 22.852], [5.963, 8.361, 22.821], [5.95, 9.819, 20.922], [0.012, 11.072, 24.658], [0.019, 1.323, 26.736], [2.125, 2.852, 26.696], [2.044, 4.172, 24.714], [7.987, 11.078, 28.816], [0.022, 1.304, 30.648], [2.017, 2.713, 30.579], [2.084, 4.169, 28.681], [0.003, 5.459, 24.673], [0.015, 7.022, 26.739], [2.117, 8.525, 26.684], [2.039, 9.825, 24.717], [0.162, 5.534, 28.841], [0.032, 7.05, 30.645], [2.011, 8.442, 30.637], [2.047, 9.818, 28.682], [3.974, 11.216, 24.747], [3.969, 1.319, 26.699], [5.853, 2.743, 26.574], [5.951, 4.159, 24.695], [3.998, -0.065, 28.696], [3.985, 1.322, 30.639], [5.99, 2.607, 30.762], [5.958, 4.171, 28.71], [3.991, 5.597, 24.743], [3.969, 7.041, 26.696], [5.861, 8.491, 26.705], [5.947, 9.815, 24.722], [3.887, 5.721, 28.694], [3.969, 7.071, 30.632], [5.981, 8.396, 30.597], [5.943, 9.812, 28.676]]}, "run_times": ["r²SCAN+rVV10 relaxation of a strained layer in VASP, 2 runs (4 to 32 atoms): 65 to 1,782 s each on 16 vCPUs (Intel Xeon).", "r²SCAN and HSE06 levels of a strained layer in VASP, 2 runs (4 to 32 atoms): 246 to 2,715 s each on 16 vCPUs (AMD EPYC, Intel Xeon).", "r²SCAN levels of a strained layer, without and with spin–orbit coupling, in VASP, 2 runs (4 to 32 atoms): 62 to 863 s each on 16 vCPUs (AMD EPYC, Intel Xeon).", "r²SCAN relaxation of the superlattice in VASP (128 atoms): 1,712 s on 60 vCPUs (Intel Xeon)."]}